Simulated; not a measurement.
{"formula": "Zn2Si2As3P", "space_group": "C2", "property": "point defect", "of": {"defect": "Li on Zn's site"}, "method": {"name": "DD-RSH-CAM supercell at one k-point, with the atoms held where r²SCAN left them after a search in PBEsol, and corrected for its size", "program": "VASP 6.6.1, with our DFT code for the band gap and the permittivities, and pydefect 0.10.1 for the correction", "known_error": "Four deep acceptors' levels were 0.4 to 1.2 eV deeper than measured."}, "notes": ["Charges from +1 to −1 were calculated, in a supercell of 48 atoms whose images lie 10.3 Å apart. There, at one mean-value k-point, away from Γ, VASP relaxed eight defect structures with PBEsol, and then, with r²SCAN, the best at each charge that the defect held. A relaxation stops, often at its first step in the second functional, once it is predicted to gain under 4 meV more in the first or 8 meV in the second, and that gain is counted. One that runs out of steps may have up to 50 meV left. The size correction (after Kumagai and Oba) uses a static permittivity of 12.2 to 12.3 by axis.", "Only the nearest neighbours are listed, so longer bonds may be left out.", "A shallow level's depth isn't the hybrid's own, since the model takes its mass and permittivity from the study in r²SCAN.", "The remaining notes are on the crystal's structure and ground state.", "The gap in r²SCAN is typically 20 to 30% too narrow, by our tests."], "caution": "Some of these results are doubtful; see the notes after them.", "values": {"host_band_gap_eV": 1.8, "stable_charges": [0, -1], "transition_levels": [{"charges": "0/-1", "above_valence_band_eV": 0.03, "below_conduction_band_eV": 1.77, "kind": "shallow acceptor"}]}, "structure": {"cell": {"a": 12.112, "b": 5.557, "c": 5.537, "beta": 116.85}, "sites": [["Zn", "4c", 0.1212, 0, 0.8621], ["Si", "4c", 0.1232, 0.514, 0.3786], ["As", "2a", 0, 0.2726, 0], ["As", "4c", 0.2499, 0.7599, 0.2611], ["P", "2b", 0, 0.74, 0.5]], "relaxed_in": "r²SCAN", "starting_structure": "a calculated one from the Materials Project"}, "ground_state": {"method": "r²SCAN", "program": "our DFT code", "energy_above_hull_meV_per_atom": 4, "magnetic_order": "none"}, "notes_on_the_results": {"notes": ["VASP then ran DD-RSH-CAM on two of the defect's structures and on the perfect cell, with the atoms held. Those are the states that were stable in r²SCAN or might become so, and the hybrid hasn't tested any other charge. The valence-band top is the perfect cell's highest level, moved by r²SCAN's step from its k-point to the true top, and the gap of 1.8 eV is DD-RSH-CAM's by our DFT code. DD-RSH-CAM's share of exact exchange falls from 100% at short range to 9% at long range, which is the inverse of the crystal's electronic permittivity, and is half way between at 0.4 Å.", "As the Fermi level rises through the gap, the defect's charge goes from 0 to −1. (0/−1) is shallow: no deeper state of its hole was found, and a hydrogen-like model with a calculated band mass of 0.3 free-electron masses binds it by roughly 0.028 eV. No positive state was found to be stable in the gap.", "Counting from the valence-band top, the study from r²SCAN's energies, in HSE06's gap of 1.8 eV, has (0/−1) shallow, about 0.028 eV from the valence-band top by a hydrogen-like model.", "At a charge of −1, it has 1 P at 2.38 Å and 3 As at 2.44 Å, where Zn had 1 P at 2.37 Å and 3 As at 2.45 Å.", "In DD-RSH-CAM some of the charge is in a band at a charge of 0, so that state is left out.", "These further numbers aren't settled. A state at a charge of 0 isn't counted, since some of the charge is in a band. If it is counted, then by DD-RSH-CAM's own states, at 0 and −1, (0/−1) lies 0.15 eV above the valence-band top. The energy of so spread a hole depends on the cell. At its one k-point, the perfect crystal's highest filled level lies 0.19 eV below the valence-band top, and the hole gains up to 0.18 eV by exchange with itself."]}, "run_times": {"this_property": ["Our DFT code, r²SCAN DFPT permittivity and Born charges with their ground state (8 atoms, 128 k-points, 9×9×9 k-mesh for the density and further k-points of its own for the field's response): 89 s on 16 vCPUs (AMD EPYC).", "Our DFT code, RPA@r²SCAN dielectric matrix at one q-point with its ground state (8 atoms, 4 k-points, 694 empty bands, 150 eV screening cutoff): 12 s on 16 vCPUs (AMD EPYC).", "Our DFT code, DD-RSH-CAM single point (8 atoms, 5×5×5 k-mesh): 1.8 min on 16 vCPUs (AMD EPYC).", "Our DFT code, DD-RSH-CAM's screened stand-in single point with band energies (8 atoms, 5×5×5 k-mesh, bands at 3 k-points): 2.4 min on 16 vCPUs (AMD EPYC).", "Our DFT code, r²SCAN single point (8 atoms, 60 k-points): 9 s on 4 vCPUs (AMD EPYC).", "Our DFT code, HSE06 single point with band energies (8 atoms, 5×5×5 k-mesh, bands at 3 k-points): 1.8 min on 16 vCPUs (AMD EPYC).", "Our DFT code, r²SCAN single point with band energies (8 atoms, 135 k-points, bands at 4 k-points): 13 s on 4 vCPUs (AMD EPYC).", "Our DFT code, r²SCAN DFPT Γ-point phonons, permittivity and Born charges with their ground state (8 atoms, 128 k-points, 9×9×9 k-mesh for the density and further k-points of its own for the field's response): 88 s on 16 vCPUs (AMD EPYC).", "pydefect, finite-size charge corrections, 8 runs: 2 s each on 4 vCPUs, summing to 16 s.", "Its runs, timed or not, include those on the perfect crystal, and the semilocal search for the defect's structures."]}}